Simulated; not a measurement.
{"formula": "La4Sb2PTe", "space_group": "P2/m", "property": "electric field gradients and quadrupole couplings", "method": {"name": "r²SCAN+rVV10", "program": "dft", "known_error": "In our tests on 74 crystals, 83 quadrupole couplings of various elements lay typically 10% from the measured ones, and within 25% four times in five, though small ones can be far off."}, "notes": ["The gradients are for atoms at rest. Vzz is the tensor's principal value of largest size. A coupling is the size of eQVzz/h, for the isotope's tabulated quadrupole moment Q (Stone, IAEA, INDC(NDS)-0833, 2021). A site's number counts its element's sites in the structure's order.", "Spin–orbit coupling is left out, which can move the gradients at and beside Sb and Te. In our tests it moved some heavy elements' by next to nothing, and Bi's in Bi₂Se₃ by over half."], "caution": "Some of these results are doubtful; see the notes after them.", "structure": {"cell": {"a": 7.804, "b": 4.511, "c": 7.857, "beta": 109.35}, "sites": [["La", "2m", 0.2621, 0, 0.7664], ["La", "2n", 0.2535, 0.5, 0.2372], ["Sb", "1a", 0, 0, 0], ["Sb", "1f", 0, 0.5, 0.5], ["P", "1e", 0.5, 0.5, 0], ["Te", "1g", 0.5, 0, 0.5]], "relaxed_in": "r²SCAN+rVV10", "starting_structure": "a calculated one from the Alexandria database"}, "values": {"sites": {"La1": {"Vzz_1e21_V_per_m2": 2.03, "asymmetry": 0.24, "isotope": "139La", "quadrupole_coupling_size_MHz": 10.1, "highest_NQR_line_MHz": 2.15}, "La2": {"Vzz_1e21_V_per_m2": -2.1, "asymmetry": 0.21, "isotope": "139La", "quadrupole_coupling_size_MHz": 10.5, "highest_NQR_line_MHz": 2.23}, "Sb1": {"Vzz_1e21_V_per_m2": 1.53, "asymmetry": 0.42, "Vzz_axis": "at 46° to its shortest bond (to La)", "isotope": "121Sb", "quadrupole_coupling_size_MHz": 20.1, "highest_NQR_line_MHz": 5.83}, "Sb2": {"Vzz_1e21_V_per_m2": 2.28, "asymmetry": 0.01, "Vzz_axis": "at 73° to its shortest bond (to La)", "isotope": "121Sb", "quadrupole_coupling_size_MHz": 30.0, "highest_NQR_line_MHz": 8.99}, "P": {"Vzz_1e21_V_per_m2": -0.45, "asymmetry": 0.46}, "Te": {"Vzz_1e21_V_per_m2": -2.64, "asymmetry": 0.1}}}, "ground_state": {"method": "r²SCAN+rVV10", "program": "dft", "energy_above_hull_meV_per_atom": 44, "magnetic_order": "none"}, "notes_on_the_results": {"notes": ["By Löwdin's projections, Sb1's p orbital along the axis of Vzz holds 1.29 electrons, and the two across it 1.29 each on average; Sb2's p orbital along the axis of Vzz holds 1.31 electrons, and the two across it 1.31 each on average. These counts move charge from anions to cations, so they compare only between sites with like neighbours, and to about 0.03 electron. In our tests an imbalance of under 0.2 electron followed the gradient poorly.", "At La1, La2, P and Te, a coarser mesh of k-points may change the gradient by up to a quarter, or by 0.04 × 10²¹ V/m² where it is small."]}, "run_times": {"this_property": ["r²SCAN+rVV10 single point with electric field gradients, 2 runs (8 atoms): 21 s (686 k-points) and 34 s (1,458 k-points) on 16 vCPUs (AMD EPYC).", "r²SCAN+rVV10 single point (8 atoms, 336 k-points): 20 s on 16 vCPUs (AMD EPYC).", "Together these used 20 vCPU-minutes."]}}